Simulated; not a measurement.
{"formula": "Mg2GaSn", "space_group": "P4/mmm", "property": "electric field gradients and quadrupole couplings", "method": {"name": "r²SCAN", "program": "dft", "known_error": "In our tests on 74 crystals, 83 quadrupole couplings of various elements lay typically 10% from the measured ones, and within 25% four times in five, though small ones can be far off."}, "notes": ["The gradients are for atoms at rest. Vzz is the tensor's principal value of largest size. A coupling is the size of eQVzz/h, for the isotope's tabulated quadrupole moment Q (Stone, IAEA, INDC(NDS)-0833, 2021).", "Spin–orbit coupling is left out, which can move the gradients at and beside Sn. In our tests it moved some heavy elements' by next to nothing, and Bi's in Bi₂Se₃ by over half.", "The remaining notes are on the crystal's structure and ground state.", "r²SCAN puts grey tin, the reference for Sn, about 0.1 eV per atom too far below white tin, the metal (against the real difference in Mehl et al., arXiv:2010.07168). So a metal's formation energy can be about 0.1 eV too high for each Sn atom, as our fit to measured intermetallics also finds, with a wide scatter. That changes its energy above the hull only where elemental Sn is a competing phase."], "caution": "Some of these results are doubtful; see the notes after them.", "values": {"sites": {"Mg": {"Vzz_1e21_V_per_m2": -0.16, "asymmetry": 0.66, "isotope": "25Mg", "quadrupole_coupling_size_MHz": 0.785, "highest_NQR_line_MHz": 0.22}, "Ga": {"Vzz_1e21_V_per_m2": -3.97, "asymmetry": 0.0, "Vzz_axis": "along c", "isotope": "69Ga", "quadrupole_coupling_size_MHz": 16.4, "highest_NQR_line_MHz": 8.21}, "Sn": {"Vzz_1e21_V_per_m2": -9.53, "asymmetry": 0.0}}}, "structure": {"cell": {"a": 4.486, "c": 4.18}, "sites": [["Mg", "2e", 0, 0.5, 0.5], ["Ga", "1a", 0, 0, 0], ["Sn", "1c", 0.5, 0.5, 0]], "relaxed_in": "r²SCAN", "starting_structure": "a calculated one from the Alexandria database"}, "ground_state": {"method": "r²SCAN", "program": "dft", "energy_above_hull_meV_per_atom": 105, "magnetic_order": "none"}, "notes_on_the_results": {"notes": ["By Löwdin's projections, Ga's p orbital along the axis of Vzz holds 1.12 electrons, and the two across it 0.79 each on average. These counts move charge from anions to cations, so they compare only between sites with like neighbours, and to about 0.03 electron. In our tests such counts followed large changes of a gradient, but not always those of about 10%.", "At Mg and Sn, a coarser mesh of k-points may change the gradient by up to a quarter, or by 0.04 × 10²¹ V/m² where it is small."]}, "run_times": {"this_property": ["r²SCAN single point with electric field gradients (4 atoms, 11,664 k-points): 7 s on 16 vCPUs (AMD EPYC).", "r²SCAN single point with electric field gradients (4 atoms, 4,536 k-points): 28 s on 4 vCPUs (Intel Xeon).", "r²SCAN single point (4 atoms, 2,592 k-points): 36 s on 4 vCPUs (Intel Xeon).", "Together these used 6.1 vCPU-minutes."]}}